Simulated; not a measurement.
{"material": "amorphous Sc₀.₈Ta₀.₂O₁.₇ on GaN", "family": "amorphous insulators on GaN and silicon carbide", "design": {"channel": "GaN", "host": "Sc", "guest": "Ta", "share": 0.2, "nitrogen": 0}, "what": "one cell of amorphous Sc₀.₈Ta₀.₂O₁.₇", "formula": "Sc32Ta8O68", "method": "Quenched from the melt with the learned potential PET-MAD, which also gave the vibrations, and relaxed with its cell in r²SCAN (our DFT code). The gap with vibrations is from one snapshot, so its difference from the gap at rest is noisy. A gap is at Γ. It passes over one filled level for every 20 anions, and up to as many empty ones that are spread over fewer than ten atoms. Our DFT code is version 0.2.0, and VASP is version 6.6.1, in our patched build r10. PET-MAD gives forces in two ways, as the gradient of its energy and by a quicker direct prediction, which needn't agree with it. This cell was quenched with the gradient, and the glasses in the method's own check against measurements with the direct forces. The optical permittivity is from r²SCAN in VASP.", "check_against_measurements": {"summary": "Barriers for holes were compared with 18 photoemission values from three groups, mostly of simple oxides on GaN. A change of insulator within one group's values was 0.63 eV off, against 1.03 eV for predicting no change, but among the metal oxides alone it was hardly better than predicting no change. Barriers for electrons failed the same check (1.6 eV off, no better than no change), and oxynitrides, the interface's own dipole and the other properties are unchecked.", "properties": {"barrier for holes": {"bar": "missed, with an error in a change of 0.63 eV, where 0.5 was allowed and predicting no change gives 1.03", "least_change_taken_as_resolved": "0.65 eV"}}, "failed": {"barrier for electrons": "an error in a change of 1.63 eV, against a bar of 0.50 and 1.60 for predicting no change"}}, "known_limit": "Against 12 measured cases on GaN and SiC, ten of this method's conduction edges were within about 0.8 eV, as often high as low. MgO's was about 3 eV too low, and that of an oxide of Al and Ti 1.5 eV too high. So a change in the barrier for electrons between insulators was no better than predicting none.", "caveats": ["By our own rule, a cell is partly crystallised if its cations' strongest Bragg peak is over half a perfect crystal's. Glassy ones have 0.15 to 0.4 of it, and some lie between.", "The hybrid's gaps of these glasses can miss those of real films by about 2 eV either way. Silica's is 9.9 eV against a measured 8.9 (Afanas'ev and Stesmans, 2000), and MgO's barriers on GaN are 2.3 eV for holes and 0.1 for electrons, against a measured 1.2 and 2.8 (Supardan and colleagues, 2019)."], "quench_ps": 15.0, "partly_crystallised": false, "density_g_cm3": 4.776, "optical_permittivity_zz": 4.195, "gap_ev": {"r2scan": 4.311, "hse06": 5.44, "dielectric_dependent_pbe0": 6.101, "dielectric_dependent_pbe0_with_vibrations": 5.844}, "cations": {"Sc": {"anions_around": 5.781, "median_bond_angstrom": 2.095}, "Ta": {"anions_around": 5.875, "median_bond_angstrom": 1.982}}, "largest_force_left_ev_angstrom": 0.028, "structure_from_learned_potential": {"lattice_angstrom": [[11.145, 0.0, 0.0], [0.0, 11.145, 0.0], [0.0, 0.0, 11.145]], "sites_fractional": [["Sc", 0.6229, 0.603, 0.1682], ["O", 0.4352, 0.7017, 0.8407], ["O", 0.3766, 0.253, 0.9769], ["Sc", 0.6502, 0.1009, 0.7022], ["Ta", 0.3767, 0.5164, 0.3801], ["O", 0.4595, 0.5705, 0.0512], ["O", 0.5471, 0.769, 0.117], ["Ta", 0.3563, 0.744, 0.6733], ["O", 0.6314, 0.982, 0.2539], ["O", 0.2002, 0.159, 0.2618], ["O", 0.5909, 0.965, 0.9949], ["O", 0.8053, 0.4558, 0.6632], ["O", 0.5055, 0.6076, 0.3136], ["O", 0.7546, 0.0906, 0.5468], ["Sc", 0.8422, 0.5918, 0.9019], ["Sc", 0.9525, 0.8228, 0.7612], ["Ta", 0.9108, 0.7255, 0.3201], ["O", 0.6088, 0.194, 0.0776], ["Sc", 0.3794, 0.7255, 0.0138], ["Sc", 0.1257, 0.6062, 0.8505], ["O", 0.3141, 0.3305, 0.7455], ["Sc", 0.1921, 0.9572, 0.8638], ["Sc", 0.8434, 0.2325, 0.4702], ["Ta", 0.4903, 0.9005, 0.2031], ["O", 0.7166, 0.1811, 0.3333], ["O", 0.9464, 0.2492, 0.6195], ["O", 0.6346, 0.4177, 0.1867], ["Sc", 0.1347, 0.5427, 0.1212], ["O", 0.5295, 0.4876, 0.7172], ["O", 0.7739, 0.1053, 0.8742], ["O", 0.7007, 0.6586, 0.799], ["O", 0.5058, 0.433, 0.4747], ["Sc", 0.0429, 0.1166, 0.6947], ["Sc", 0.7426, 0.111, 0.1738], ["O", 0.2376, 0.12, 0.4984], ["Ta", 0.4754, 0.1149, 0.9939], ["O", 0.6764, 0.8741, 0.4867], ["O", 0.3306, 0.8895, 0.7611], ["O", 0.6241, 0.282, 0.6681], ["Sc", 0.0365, 0.2542, 0.2042], ["Sc", 0.0998, 0.0486, 0.4069], ["O", 0.2448, 0.59, 0.2819], ["Sc", 0.3176, 0.2358, 0.3804], ["Sc", 0.9463, 0.3718, 0.7555], ["Sc", 0.486, 0.3176, 0.787], ["Ta", 0.2313, 0.0236, 0.1421], ["O", 0.4841, 0.1825, 0.3923], ["Sc", 0.7161, 0.3665, 0.0269], ["O", 0.8648, 0.8027, 0.9244], ["O", 0.0121, 0.9967, 0.5617], ["Sc", 0.0326, 0.78, 0.0224], ["Sc", 0.5976, 0.7284, 0.4215], ["Sc", 0.3324, 0.0218, 0.6229], ["O", 0.997, 0.7038, 0.182], ["Sc", 0.8481, 0.9332, 0.5123], ["O", 0.5076, 0.7478, 0.6029], ["O", 0.2793, 0.8535, 0.5499], ["O", 0.2542, 0.4001, 0.4571], ["O", 0.2073, 0.6785, 0.0163], ["O", 0.4514, 0.8444, 0.3547], ["O", 0.5193, 0.1338, 0.8317], ["O", 0.331, 0.861, 0.1327], ["O", 0.6889, 0.614, 0.5412], ["O", 0.116, 0.9355, 0.0454], ["O", 0.7074, 0.5633, 0.0173], ["O", 0.1192, 0.161, 0.057], ["O", 0.1853, 0.9332, 0.2908], ["O", 0.9971, 0.9956, 0.8254], ["O", 0.909, 0.5744, 0.4035], ["O", 0.2518, 0.6129, 0.7142], ["Sc", 0.0904, 0.5236, 0.3997], ["O", 0.4128, 0.0647, 0.1688], ["O", 0.0613, 0.4246, 0.2443], ["Ta", 0.747, 0.9489, 0.9289], ["Ta", 0.6469, 0.4455, 0.5932], ["O", 0.2134, 0.0946, 0.7479], ["O", 0.1164, 0.4318, 0.7969], ["O", 0.5577, 0.392, 0.9355], ["O", 0.7389, 0.7026, 0.2873], ["O", 0.9761, 0.1754, 0.3558], ["O", 0.8393, 0.4082, 0.8987], ["O", 0.2321, 0.4239, 0.0283], ["O", 0.8742, 0.2324, 0.1061], ["O", 0.0265, 0.2317, 0.8469], ["O", 0.7261, 0.3708, 0.455], ["O", 0.0533, 0.4878, 0.5714], ["Sc", 0.5639, 0.5735, 0.8787], ["Sc", 0.6036, 0.05, 0.4337], ["O", 0.9113, 0.8921, 0.353], ["O", 0.0794, 0.7147, 0.4102], ["O", 0.8428, 0.9918, 0.0658], ["O", 0.8646, 0.7782, 0.6056], ["Sc", 0.2449, 0.7756, 0.3861], ["O", 0.0046, 0.5885, 0.9901], ["Sc", 0.6773, 0.7665, 0.6639], ["Sc", 0.4138, 0.4016, 0.0789], ["Sc", 0.9552, 0.1237, 0.9707], ["Sc", 0.2005, 0.2952, 0.8941], ["O", 0.3196, 0.0271, 0.9759], ["O", 0.3969, 0.3762, 0.2624], ["O", 0.1082, 0.7924, 0.8417], ["O", 0.7195, 0.9196, 0.7561], ["Sc", 0.5926, 0.3229, 0.3364], ["O", 0.9617, 0.6298, 0.7588], ["O", 0.5118, 0.0448, 0.5991], ["Sc", 0.8959, 0.5912, 0.5866], ["Sc", 0.2211, 0.4487, 0.6416], ["O", 0.3292, 0.6322, 0.4982]]}, "structure_after_r2scan": {"lattice_angstrom": [[10.809, 0.08, -0.02], [0.08, 11.399, 0.178], [-0.02, 0.178, 11.218]], "sites_fractional": [["Sc", 0.6259, 0.5996, 0.1683], ["O", 0.4309, 0.6961, 0.8407], ["O", 0.3807, 0.2595, 0.9815], ["Sc", 0.6501, 0.1012, 0.7005], ["Ta", 0.3745, 0.5166, 0.3807], ["O", 0.4637, 0.5697, 0.0521], ["O", 0.5532, 0.7648, 0.1138], ["Ta", 0.3514, 0.7439, 0.6731], ["O", 0.6313, 0.9822, 0.2557], ["O", 0.1996, 0.1572, 0.2603], ["O", 0.5867, 0.9653, 0.0023], ["O", 0.8067, 0.4599, 0.667], ["O", 0.5091, 0.6025, 0.3144], ["O", 0.7529, 0.0868, 0.5443], ["Sc", 0.8464, 0.586, 0.9012], ["Sc", 0.9533, 0.8238, 0.7656], ["Ta", 0.9133, 0.7301, 0.3218], ["O", 0.6114, 0.1935, 0.0764], ["Sc", 0.3837, 0.7249, 0.0135], ["Sc", 0.1301, 0.6054, 0.8573], ["O", 0.3118, 0.3293, 0.7508], ["Sc", 0.1963, 0.9568, 0.8603], ["Sc", 0.8425, 0.2281, 0.4681], ["Ta", 0.4955, 0.897, 0.193], ["O", 0.7121, 0.1823, 0.3323], ["O", 0.9451, 0.2502, 0.616], ["O", 0.6246, 0.413, 0.1824], ["Sc", 0.135, 0.5405, 0.1268], ["O", 0.5291, 0.4857, 0.7172], ["O", 0.7771, 0.1006, 0.8693], ["O", 0.7016, 0.6594, 0.7995], ["O", 0.5034, 0.4303, 0.4782], ["Sc", 0.0434, 0.1152, 0.689], ["Sc", 0.7444, 0.1104, 0.1765], ["O", 0.2334, 0.1184, 0.4943], ["Ta", 0.4753, 0.1178, 0.9937], ["O", 0.6716, 0.8722, 0.4853], ["O", 0.3352, 0.8863, 0.7578], ["O", 0.6281, 0.2826, 0.6694], ["Sc", 0.0354, 0.256, 0.2018], ["Sc", 0.0985, 0.0453, 0.4009], ["O", 0.2386, 0.5894, 0.2837], ["Sc", 0.3079, 0.2411, 0.3821], ["Sc", 0.948, 0.3668, 0.7519], ["Sc", 0.4897, 0.3182, 0.7904], ["Ta", 0.2289, 0.0277, 0.1388], ["O", 0.4782, 0.1861, 0.3937], ["Sc", 0.7242, 0.3637, 0.0292], ["O", 0.8659, 0.8079, 0.9288], ["O", 0.0107, 0.0, 0.5578], ["Sc", 0.039, 0.7817, 0.0259], ["Sc", 0.5974, 0.7266, 0.4207], ["Sc", 0.3308, 0.0159, 0.6165], ["O", 0.9975, 0.704, 0.184], ["Sc", 0.8475, 0.9315, 0.5102], ["O", 0.5043, 0.7479, 0.602], ["O", 0.2728, 0.8513, 0.547], ["O", 0.2495, 0.4038, 0.4619], ["O", 0.2095, 0.6789, 0.0254], ["O", 0.447, 0.8358, 0.3419], ["O", 0.5196, 0.1365, 0.8323], ["O", 0.3345, 0.8671, 0.1169], ["O", 0.687, 0.6136, 0.5435], ["O", 0.108, 0.945, 0.0403], ["O", 0.7139, 0.5572, 0.0207], ["O", 0.1213, 0.1661, 0.0576], ["O", 0.1864, 0.9329, 0.2843], ["O", 0.9997, 0.9938, 0.82], ["O", 0.9042, 0.5806, 0.4084], ["O", 0.2478, 0.6132, 0.7113], ["Sc", 0.0844, 0.5201, 0.4022], ["O", 0.4122, 0.0615, 0.1662], ["O", 0.0575, 0.4215, 0.2495], ["Ta", 0.747, 0.9492, 0.931], ["Ta", 0.6473, 0.4451, 0.5926], ["O", 0.2173, 0.0854, 0.7378], ["O", 0.114, 0.4357, 0.8034], ["O", 0.5626, 0.3934, 0.9358], ["O", 0.737, 0.7069, 0.2875], ["O", 0.9719, 0.1715, 0.349], ["O", 0.8446, 0.4072, 0.8978], ["O", 0.2325, 0.4277, 0.0312], ["O", 0.873, 0.2315, 0.1006], ["O", 0.0323, 0.226, 0.8426], ["O", 0.7288, 0.3699, 0.4559], ["O", 0.05, 0.4884, 0.577], ["Sc", 0.5647, 0.5698, 0.8771], ["Sc", 0.5999, 0.0517, 0.4311], ["O", 0.9128, 0.893, 0.352], ["O", 0.0782, 0.7133, 0.4132], ["O", 0.8431, 0.9944, 0.0664], ["O", 0.8637, 0.7819, 0.6098], ["Sc", 0.2477, 0.7745, 0.3865], ["O", 0.0057, 0.5911, 0.9947], ["Sc", 0.674, 0.7723, 0.6666], ["Sc", 0.4269, 0.4014, 0.0838], ["Sc", 0.9613, 0.1167, 0.9689], ["Sc", 0.2006, 0.3014, 0.9023], ["O", 0.3147, 0.0404, 0.9709], ["O", 0.3929, 0.3799, 0.2671], ["O", 0.1146, 0.7915, 0.8472], ["O", 0.7126, 0.9191, 0.7608], ["Sc", 0.5892, 0.3238, 0.339], ["O", 0.9665, 0.6363, 0.7621], ["O", 0.5121, 0.0436, 0.5972], ["Sc", 0.8949, 0.5974, 0.5921], ["Sc", 0.222, 0.4515, 0.6462], ["O", 0.3311, 0.6322, 0.4951]]}, "run_times": ["r²SCAN and HSE06 on the channel's crystal in our DFT code (4 atoms): 11 s on 16 vCPUs (Intel Xeon).", "melt and quench of the insulator on the channel with PET-MAD, 10 runs (285 atoms): 604 to 3,430 s each on 16 vCPUs (AMD EPYC, Intel Xeon).", "r²SCAN relaxation of the stack in our DFT code, 10 runs (375 atoms): 436 to 1,107 s each on 16 vCPUs (AMD EPYC, Intel Xeon).", "melt, quench and vibrations of the glass with PET-MAD, on its energy's gradient, 6 runs (108 atoms): 2,922 to 3,204 s each on 4 vCPUs (Intel Xeon).", "r²SCAN relaxation of the glass in our DFT code, 6 runs (108 atoms): 87 to 781 s each on 16 vCPUs (AMD EPYC, Intel Xeon).", "levels of the glass in our DFT code, once with HSE06 and twice with dielectric-dependent PBE0, 6 runs (108 atoms): 212 to 793 s each on 16 vCPUs (AMD EPYC, Intel Xeon)."]}